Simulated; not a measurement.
{"formula": "OsO4", "space_group": "I-42m", "property": "spin–orbit splittings at the band edges", "method": {"name": "r²SCAN with spin–orbit coupling", "program": "dft", "known_error": "In our tests on 11 semiconductors with no atom heavier than tellurium, r²SCAN's split-off energies were typically 5% under the measured ones (in Carrier and Wei, arXiv:cond-mat/0403409), while its gaps are usually too narrow, and its spin splittings have had only one test against measurement (Sakano et al., arXiv:1205.3005)."}, "notes": ["The bands, and so the gap, were made self-consistent with spin–orbit coupling, with no atom moved.", "Coordinates of k are in the reciprocal axes of the conventional cell.", "The remaining notes are on the crystal's structure and ground state.", "In a crystal of molecules, the gap in r²SCAN+rVV10 was typically 35 to 45% narrower than by G₀W₀ in our tests."], "structure": {"cell": {"a": 4.34, "c": 7.984}, "sites": [["Os", "2a", 0, 0, 0], ["O", "8i", 0.2267, 0.2267, 0.1219]], "relaxed_in": "r²SCAN+rVV10", "starting_structure": "a calculated one from the Materials Project"}, "values": {"r²SCAN_gap_without_the_coupling_eV": 3.52, "r²SCAN_gap_with_the_coupling_eV": 3.5, "valence_top_at": "near k = (0.48, 0.47, 0.01)", "conduction_bottom_at": "zone-boundary point k = (0, 0, 1)", "valence_spin_splitting_meV": 6, "valence_spin_splitting_coefficient_α_eV_Å": 0.07, "conduction_spin_splitting_meV": 0, "conduction_spin_splitting_coefficient_α_eV_Å": "under 0.05"}, "ground_state": {"method": "r²SCAN+rVV10", "program": "dft", "energy_above_hull_meV_per_atom": 6, "magnetic_order": "none"}, "notes_on_the_results": {"notes": ["Without the coupling, neither edge is a threefold level that lies clear of the other bands, so no split-off energy is given.", "Spins at the valence edge: the band's two branches lie 6.2 meV apart. The edge lies 0.051 Å⁻¹ from the zone-boundary point k = (0.5, 0.5, 0), where time reversal makes them meet, and 2.2 meV higher than the band there. Near that point they part by 2αk, with a linear coefficient α of 0.07 eV Å along [1 1 0] and next to nothing across it. The spins keep mostly to one axis, along [1 −1 0]. Their component along it makes up 99% of their squared length, with each direction of k weighted by its splitting squared. The points that are equivalent to it, or nearly, have other axes, and over them all the share is 50%. Rashba's pattern makes up 60% of the spins' squared length, with the same weights.", "Spins at the conduction edge: the band's two branches lie within 1 meV of each other. Near the zone-boundary point k = (0, 0, 1) they have no splitting that is linear in k, or one with a coefficient under 0.05 eV Å. The fit gives about 0.022, which is too small to be resolved here.", "The remaining notes are on the crystal's structure and ground state.", "The crystal's relaxation began in space group C2 with 5 atoms in the primitive cell, and ended within 0.03 Å of the higher symmetry of space group I-42m.", "The crystal lies 6 meV per atom above another structure of this formula, one from the Materials Project in space group C2/c."]}, "run_times": {"this_property": ["r²SCAN single point, 2 runs (5 atoms): 6 s (128 k-points) and 7 s (600 k-points) on 4 vCPUs (AMD EPYC).", "r²SCAN single point with band energies, 2 runs (5 atoms, 128 k-points): 5 s (bands at 7 k-points) and 6 s (bands at 90 k-points) on 4 vCPUs (AMD EPYC).", "r²SCAN+SOC single point with band energies (5 atoms, 128 k-points, with a search for the band edges over many further k-points): 8 s on 16 vCPUs (AMD EPYC).", "Together these used 3.7 vCPU-minutes."]}}